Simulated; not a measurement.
{"property": "capture of carriers at a defect's level", "host": "Hf₀.₅Zr₀.₅O₂ in hafnia's polar orthorhombic form, with Hf and Zr in alternate (001) planes", "formula": "HfZrO4", "space_group": "Pc", "defect": "Sb on a site of Hf", "symbol": "Sb_Hf", "level": "(-3/-4)", "method": "Every value is calculated by DFT, and not measured, in our plane-wave PAW DFT code. Each is under its method's name: the screened hybrid HSE06; DD-r²SCAN, which is r²SCAN with a share of 1/ε∞ = 0.205 of unscreened exact exchange; the middle-range hybrid HISS; or plain r²SCAN, whose gap is too narrow. The cell has 144 sites, on r²SCAN's lattice, with one mean-value k-point and smooth cutoffs centred on 510 eV (HSE06 and HISS) and 540 eV (DD-r²SCAN and r²SCAN). Each charge's start came from a search of many sites, shapes and spins in r²SCAN and HSE06. HSE06 relaxed those starts. To find two states that a downhill path joins, one charge's structure is then given the other charge and relaxed. Each method relaxed both states at those spins, and followed each along the line through the minima, with closed shells kept unpolarised. Lower electronic states were searched for at both minima's structures, and not at the other points. The points take a looser SCF tolerance than the default, which moved a test's energy by under 0.2 meV. Where the carrier leaves its orbital on the defect, the difference of the two curves is extended as a straight line. Levels have Kumagai and Oba's correction (Phys. Rev. B 89, 195205), and count from that method's own band edges. The ions beyond the cell are added, as a second vibration that a point charge displaces, to the relaxation energies, Huang–Rhys factors, light, barriers and cross-sections. Cross-sections follow Alkauskas, Yan and Van de Walle (Phys. Rev. B 90, 075202), on each method's anharmonic curves. All take HSE06's electron–phonon coupling with the bands within 26 meV of the edge, uncorrected for the cell's charge, and a point charge's Sommerfeld factor at HSE06's harmonic mean mass. That analysis is by our own code. There is no spin–orbit coupling, dispersion term, vibrational entropy or narrowing of the gap by vibrations.", "lab_check": {"result": "This kind missed most of the marks that were set before it was compared with measurements. Only its levels passed. The figures are HSE06's, mostly for Si, Ge and GaN, and no gate oxide or silicon nitride was checked.", "levels": "Passed in HSE06 and DD-r²SCAN, and missed in the other two. 55 of 57 were found, and missed by 0.13 eV on average (10% of the gap), and by up to 0.67. DD-r²SCAN's missed by 0.13, HISS's by 0.18 and r²SCAN's by 0.28. Differences within a host missed by 0.14 eV, which is 90% of their mean size, though those over 0.2 eV had the right sign in 93% of pairs. The only three in oxides (Ga₂O₃ and ZnO) were all about 0.4 eV too shallow (34 to 71% of their depth). HSE06's gaps of GaN and AlN are 8% too narrow, and the other hybrids' 5 to 16% too wide. Oxides' gaps may be further off.", "relaxation_energies": "Missed. 20 were too large by 0.17 eV on average (53% of the measured mean), as an offset and not a factor, and the other hybrids' were larger still. In GaN about 0.07 eV of that comes from how the measured ones are defined. Changes within a host were good to 28%, and those over 0.1 eV had the right sign in 96% of pairs. Ten phonon energies were 37% too low, largely as they leave out the ions beyond the cell.", "light": "Missed. All 16 energies were too low, by 0.45 eV on average (17%; DD-r²SCAN's missed by 12% and HISS's by 11%) and by up to 1.3 in ZnO, though changes over 0.2 eV within a host all had the right sign. Ten widths in GaN were within 11% on average, but their order was unreliable.", "cross_sections": "Missed badly. 30 of 44 got a value. The 16 that release under three times their relaxation energy were off by a median factor of 10, and by up to 10⁵. The other 14 were off by a median factor of about 6,000, and by up to 10¹⁰ or more, nearly all too low, as were all 7 at attractive centres.", "barriers": "Missed. The cross-sections' own had a value for only 11, which missed by 0.02 eV on average, or as much as their size. Of the 16 classical barriers on the curves, 8 were under 0.1 eV, and the rest were 0.12 to 2.3 eV. So a high barrier or a small cross-section here doesn't show that the real capture is slow."}, "known_error": "A random sample, of 69 levels of 25 defects, was repeated in HSE06 in a cell about twice as large, at one k-point. In gaps over 2 eV the levels moved by 0.3% of the gap on average, the relaxation energies by 1.5% of their mean and the barriers by 5% of theirs. In narrower gaps those were 1.3%, 7% and 27%, the last mostly in a few cases. Cross-sections typically moved under twofold, but at worst by over 10⁵ (in Ge). By the later, fuller set of those repeats, about one in nine distances between the minima, and one in seven Huang–Rhys factors, moved by 10% or more. Searching 26 crossings in all coordinates changed their barriers by about 20% of their mean, and lowered 5 by over 0.1 eV. In a small cell, VASP's HSE06 repeated 172 sums of the two relaxation energies to 0.3% of their mean in the wider gaps, and to 0.5% in the narrower. In one more it ended in another electronic state, and was 55% higher. A barrier that rests on an extended curve is rough. Searching 47 defects again, with three times the random moves, found a state that was over 0.1 eV lower at 5 of their 154 stable charges (3%), all in oxides.", "definitions": "Q is the mass-weighted distance along the straight line from the higher charge's minimum (x = 0) to the lower's (x = 1). A charge's relaxation energy is its energy at the other's structure above its own minimum. Its phonon energy is from the cell's curvature along Q about that minimum, and its Huang–Rhys factor counts the phonons in its relaxation. A barrier on the curves is the least classical energy at which the two states meet, with the carrier at its band's edge. Tunnelling or a crossing off the line can make a real activation energy far lower, and a repulsive centre's field adds to it. Marcus's is (released − λ)²/4λ, for the mean relaxation energy λ, where the two are within twofold. A capture is inverted if it releases more than the final charge's relaxation energy. Light's energies are vertical ones, between the level and that band's edge. They're given where they lie in the gap and both charges keep the carrier on the defect, and don't show that it glows. A width is at half height, for a Gaussian. It takes one vibration along the line for all those in the cell, and so is narrower than they would give wherever soft and stiff ones both take part. A cross-section is for direct capture by many phonons alone, into one final structure, and is the coefficient over √(3kT/m), with the density-of-states mass. It leaves out capture through excited or hydrogen-like states, other vibrations, Auger capture and light, so a real one can be far larger. The carrier is taken to be in its band, though many oxides trap holes by themselves. A host's atom between the sites, with an empty site beside it, has sometimes just swung aside by about 1 Å, with its bonds whole. A small v is a vacancy.", "notes_with_values_in_HSE06_unless_they_name_another_method": ["In this host HSE06 traps a hole with no defect, about 0.35 eV from its band's edge. So a defect binds one only by as much as its level is deeper than that.", "Some of these results are doubtful; see the notes after them."], "band_gap_eV": {"HSE06": 5.62, "DD-r²SCAN": 6.33, "HISS": 6.49, "r²SCAN": 4.47}, "level_above_valence_band_eV": {"HSE06": 5.54, "DD-r²SCAN": 5.92, "HISS": 6.26, "r²SCAN": 4.73}, "distance_between_the_minima_u½Å": {"HSE06": 4.18, "DD-r²SCAN": 4.23, "HISS": 4.22, "r²SCAN": 4.21}, "longest_move_of_an_atom_Å": {"HSE06": 0.27, "DD-r²SCAN": 0.27, "HISS": 0.27, "r²SCAN": 0.27}, "part_of_each_relaxation_energy_from_ions_beyond_the_cell_eV": 0.29, "states": [{"charge": -3, "net_spin_μB": 0, "structure_in_HSE06": "One O lies between the sites, with 1 Sb at 2.01 Å, 2 Hf at 2.11 to 2.72 Å, 1 Zr at 2.13 Å and 5 O at 2.37 to 2.69 Å. One Sb lies 0.72 Å from a 7-fold site of Hf, with 3 O at 2.01 to 2.60 Å. A 3-fold site of O is empty, 1.36 Å from the O and 1.36 Å from the Sb. Those two atoms are 2.01 Å apart. Of the host's other atoms, these have drawn together: O–Hf from 3.44 to 2.76 Å.", "relaxation_energy_eV": {"HSE06": 1.52, "DD-r²SCAN": 1.61, "HISS": 1.68, "r²SCAN": 1.43}, "phonon_energy_meV": {"HSE06": 26, "DD-r²SCAN": 27, "HISS": 28, "r²SCAN": 25}, "Huang_Rhys_factor": {"HSE06": 50.0, "DD-r²SCAN": 52.0, "HISS": 53.0, "r²SCAN": 49.0}}, {"charge": -4, "net_spin_μB": 1, "structure_in_HSE06": "One O lies between the sites, with 1 Sb at 2.06 Å, 1 Zr at 2.11 Å, 2 Hf at 2.15 to 2.45 Å and 6 O at 2.31 to 2.73 Å. One Sb lies 0.88 Å from a 7-fold site of Hf, with 3 O at 2.06 to 2.48 Å. A 3-fold site of O is empty, 1.50 Å from the O and 1.17 Å from the Sb. Those two atoms are 2.06 Å apart. Of the host's other atoms, these have drawn together: O–Hf from 3.44 to 2.77 Å.", "relaxation_is_a_rough_one_from_an_extended_curve_in": "HSE06, DD-r²SCAN, HISS and r²SCAN", "relaxation_energy_eV": {"HSE06": 1.4, "DD-r²SCAN": 1.52, "HISS": 1.59, "r²SCAN": 1.17}, "phonon_energy_meV": {"HSE06": 25, "DD-r²SCAN": 26, "HISS": 26, "r²SCAN": 24}, "Huang_Rhys_factor": {"HSE06": 48.0, "DD-r²SCAN": 52.0, "HISS": 53.0, "r²SCAN": 41.0}}], "electron_capture": {"reaction": "Sb_Hf(-3) + e⁻ → Sb_Hf(-4)", "centre": "repulsive", "energy_released_eV": {"HSE06": 0.08, "DD-r²SCAN": 0.41, "HISS": 0.23, "r²SCAN": -0.27}, "barrier_rests_on_an_extended_curve_in": "HSE06, DD-r²SCAN and HISS", "Marcus's_barrier_eV": {"HSE06": 0.33, "DD-r²SCAN": 0.21, "HISS": 0.3, "r²SCAN": 0.47}, "absorbed_light_that_frees_the_carrier_eV": {"HSE06": 1.59, "DD-r²SCAN": 2.02, "HISS": 1.91, "r²SCAN": 1.17}, "doubts_on_the_cross_section": "A point charge overstates the repulsion of so heavy or weakly screened a carrier.", "direct_multiphonon_cross_section_at_300_K_cm²": {"HSE06": "under 1e-24", "DD-r²SCAN": 6.1e-23, "HISS": 1.5e-24, "r²SCAN": "under 1e-24"}, "in_HSE06": {"coupling_eV_per_u½Å": 0.022, "coupling_taken_at": "Sb_Hf(-4)", "Sommerfeld_factor_at_300_K": 1.6e-05}}, "hole_capture": {"reaction": "Sb_Hf(-4) + h⁺ → Sb_Hf(-3)", "centre": "attractive", "energy_released_eV": {"HSE06": 5.54, "DD-r²SCAN": 5.92, "HISS": 6.26, "r²SCAN": 4.73}, "barrier_rests_on_an_extended_curve_in": "HSE06, DD-r²SCAN and HISS", "barrier_on_the_curves_eV": {"HSE06": "over 2.5", "DD-r²SCAN": "over 2.5", "HISS": "over 2.5", "r²SCAN": "over 2.5"}, "Marcus's_barrier_eV": {"HSE06": "over 2.5", "DD-r²SCAN": "over 2.5", "HISS": "over 2.5", "r²SCAN": 2.26}, "emitted_light_eV": {"HSE06": 4.03, "DD-r²SCAN": 4.31, "HISS": 4.59, "r²SCAN": 3.3}, "its_width_at_0_K_eV": {"HSE06": 0.53, "DD-r²SCAN": 0.54, "HISS": 0.55, "r²SCAN": 0.51}, "doubts_on_the_cross_section": "In HSE06 the capture releases over three times its relaxation energy, where one vibration gives far too little, and other routes usually take over. An attractive centre often captures much faster through its hydrogen-like states.", "direct_multiphonon_cross_section_at_300_K_cm²": {"HSE06": "under 1e-24", "DD-r²SCAN": "under 1e-24", "HISS": "under 1e-24", "r²SCAN": "under 1e-24"}, "in_HSE06": {"coupling_eV_per_u½Å": 0.018, "coupling_taken_at": "Sb_Hf(-4)", "Sommerfeld_factor_at_300_K": 36.0}}, "agreement_between_methods": {"the_level_lies": {"in the gap's upper half": "HSE06, DD-r²SCAN and HISS", "outside the gap": "r²SCAN"}, "the_lower_barrier_on_the_curves_is": {"the electron's": "HSE06, DD-r²SCAN, HISS and r²SCAN"}, "the_electron's_capture_is": {"not inverted": "HSE06, DD-r²SCAN, HISS and r²SCAN"}, "the_hole's_capture_is": {"inverted": "HSE06, DD-r²SCAN, HISS and r²SCAN"}, "range_of_λ_among_the_hybrids_as_percent_of_its_mean": 11}, "atoms_in_HSE06": {"orbital_that_takes_the_carrier": "By Löwdin's projections at x = 0.5 and one k-point, which can make like atoms differ, it has 36% on Sb1 (mostly p), 17% on Hf1 (mostly d) and 6% on O2 (mostly p), and 4% on the half of the atoms that is furthest from the defect.", "bonds_and_near_distances_that_change_most_Å_from_-3_to_-4": ["Sb1–Hf1 3.34 → 2.98", "O2–Sb1 2.103 → 2.444", "Hf2–O1 2.717 → 2.450", "O7–Hf3 2.273 → 2.139", "O8–Sb1 2.605 → 2.484", "O11–Hf1 2.322 → 2.430", "Zr3–O2 2.155 → 2.052"], "columns": "atom | place at x = 0, in Å from the defect's middle | move to x = 1, in Å | moments at x = 0 and 1, in μB | Bader charges likewise", "nearest_atoms": ["Sb1 | 0.37 -0.97 -0.19 | -0.25 0.09 0.01 | 0.00 0.40 | 1.04 0.56", "O1 | -0.03 0.81 0.67 | 0.16 0.20 0.00 | 0.00 0.04 | -1.35 -1.35", "O2 | 2.34 -0.40 -0.64 | 0.13 0.00 -0.01 | 0.00 0.07 | -1.36 -1.34", "Hf1 | -2.08 1.25 0.37 | 0.09 -0.08 -0.02 | 0.00 0.18 | 2.73 2.60", "Zr1 | 0.16 1.14 2.77 | 0.02 0.03 0.01 | 0.00 0.01 | 2.70 2.69", "Zr2 | 0.25 1.16 -2.45 | -0.02 0.01 0.00 | 0.00 0.04 | 2.52 2.52", "O3 | -0.98 2.80 1.53 | -0.02 0.02 0.00 | 0.00 0.00 | -1.38 -1.37", "O4 | -1.04 2.41 -1.07 | 0.00 0.01 -0.02 | 0.00 0.00 | -1.41 -1.41", "O5 | -1.76 0.30 2.35 | 0.06 -0.03 -0.05 | 0.00 0.02 | -1.36 -1.38", "O6 | 1.87 2.24 1.49 | 0.08 0.06 0.01 | 0.00 0.01 | -1.38 -1.37", "O7 | -2.81 -0.51 -0.39 | -0.23 0.05 -0.10 | 0.00 0.06 | -1.41 -1.41", "O8 | -1.23 -2.78 -1.17 | 0.00 0.06 0.02 | 0.00 0.00 | -1.35 -1.37", "O9 | 1.75 -3.00 -1.17 | 0.05 -0.07 -0.01 | 0.00 0.02 | -1.37 -1.36", "O10 | 1.02 -0.63 2.69 | 0.00 0.02 -0.01 | 0.00 0.00 | -1.31 -1.31", "Hf2 | 0.54 3.43 0.24 | 0.01 -0.05 0.02 | 0.00 0.01 | 2.77 2.77", "Zr3 | 2.87 -1.57 -2.37 | -0.02 0.03 0.06 | 0.00 0.01 | 2.73 2.73", "Zr4 | 0.23 -3.88 -2.26 | 0.01 0.03 0.00 | 0.00 0.01 | 2.73 2.73", "O11 | -3.68 2.18 -1.03 | -0.01 0.02 -0.02 | 0.00 0.00 | -1.39 -1.38", "Hf3 | -4.74 -1.53 0.25 | -0.01 0.01 -0.01 | 0.00 0.01 | 2.76 2.76"]}, "curves_in_HSE06": {"columns": "x | Q in u½Å | the cell's energy in eV above its own minimum, of Sb_Hf(-3) | of Sb_Hf(-4). Brackets mark a point that the curve leaves out, as one charge's electrons are changing their state there or before it, and a dash one that wasn't obtained.", "points": ["-1.16 | -4.85 | 2.639 | (3.073)", "-0.89 | -3.72 | 1.433 | (1.887)", "-0.61 | -2.56 | 0.628 | (1.099)", "-0.32 | -1.35 | 0.162 | (0.647)", "0.00 | 0.00 | 0.000 | (0.489)", "0.25 | 1.04 | 0.086 | (0.517)", "0.50 | 2.09 | 0.329 | 0.288", "0.75 | 3.13 | 0.713 | 0.077", "1.00 | 4.18 | 1.231 | 0.000", "1.34 | 5.60 | 2.145 | 0.159", "1.66 | 6.91 | 3.216 | 0.618", "1.97 | 8.22 | 4.538 | 1.422", "2.28 | 9.53 | (6.139) | 2.629"]}, "host_crystal": {"primitive_cell_Å": ["0.0000 5.0511 0.0000", "-0.0077 0.0000 5.0781", "5.2654 0.0000 -0.0080"], "supercell_matrix": [[-2, 1, -1], [1, -2, -1], [-1, -2, 1]], "nearest_image_Å": 12.5, "means_over_directions_in_r²SCAN": {"optical_permittivity": 4.88, "static_permittivity": 23.6, "mean_longitudinal_optical_phonon_meV": 83}, "masses_of_one_band_and_valley_in_HSE06": {"electron": {"density_of_states": 1.8, "harmonic_mean": 1.8}, "hole": {"density_of_states": 2.5, "harmonic_mean": 1.7}}}, "notes_on_the_results": {"notes_with_values_in_HSE06_unless_they_name_another_method": ["Sb_Hf(-3) is never the lowest charge (a negative U), by at least 0.27 eV: -1 and -5 are equal at 5.04 eV from the valence band's edge.", "The search for starts, in HSE06 or r²SCAN, met a state well under its own lowest Sb_Hf(-3), at this charge or another, in which the host had rearranged further or another defect had formed. That state wasn't taken as a start.", "This Sb_Hf(-4) lies 0.58 eV above the lowest that was found at that charge, and so is metastable. The level between the two charges' lowest states is at 4.96 eV from the valence band's edge.", "Sb_Hf(-4) is never the lowest charge (a negative U), by at least 0.19 eV: -1 and -5 are equal at 5.04 eV from the valence band's edge.", "The search for starts, in HSE06 or r²SCAN, met a state well under its own lowest Sb_Hf(-4), at this charge or another, in which the host had rearranged further or another defect had formed. That state wasn't taken as a start.", "In r²SCAN the level lies outside the gap, so one of the two charges would give up its carrier to a band.", "With no defect, this host traps electrons in HSE06, and this level is little deeper than that, if at all. "]}, "run_times": ["HSE06 relaxation and search for lower electronic states in our DFT code, 3 runs (144 atoms): 28 to 32 s each on one H100.", "HSE06 in our DFT code: both charges' relaxations, the points of both curves, and the searches for lower electronic states (144 atoms): 242 s on one H100.", "HSE06 relaxation of the perfect supercell, and band edges in the primitive cell, in our DFT code (144 atoms): 24 s on one H200.", "HSE06 electron–phonon couplings with the band edges in our DFT code (144 atoms): 109 s on one H100.", "DD-r²SCAN in our DFT code: both charges' relaxations, the points of both curves, and the searches for lower electronic states (144 atoms): 362 s on one H100.", "DD-r²SCAN relaxation of the perfect supercell, and band edges in the primitive cell, in our DFT code (144 atoms): 24 s on one H200.", "HISS in our DFT code: both charges' relaxations, the points of both curves, and the searches for lower electronic states (144 atoms): 310 s on one H100.", "HISS relaxation of the perfect supercell, and band edges in the primitive cell, in our DFT code (144 atoms): 34 s on one H200.", "r²SCAN in our DFT code: both charges' relaxations, the points of both curves, and the searches for lower electronic states (144 atoms): 2,074 s on 32 vCPUs (Intel Xeon).", "r²SCAN relaxation of the perfect supercell, and band edges in the primitive cell, in our DFT code (144 atoms): 17 s on 32 vCPUs (AMD EPYC)."]}